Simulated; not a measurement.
{"formula": "ScCu2Zn", "space_group": "P6_3/mmc", "property": "optical response and colour of a metal", "method": {"name": "r²SCAN", "program": "dft", "known_error": "In our tests on 21 metals, its reflectance near 633 nm missed the measured one by 4 percentage points in the median, but by 19 to 28 in copper, TiN and AuAl₂, and in an earlier test by 38 in VN."}, "notes": ["The spectrum is that of independent particles, without local fields or spin–orbit coupling. The free electrons' damping isn't calculated, but taken as 0.1 eV. The transitions between bands are smeared by 0.1 eV, and their lifetimes, which would smooth peaks and dips, are left out.", "A reflectance is a flat surface's at normal incidence, and the colour is that of its mirror reflection in daylight. They and ε are means over polarisations. The film is free-standing and has that mean ε, and the sunlight is AM1.5G. The sphere is far smaller than the wavelength, and a value for a range is a mean over photon energy. The dip is the lowest clear local minimum from 390 to 750 nm, and its place is only rough.", "r²SCAN puts the filled d bands of Cu too high, so any transitions from them begin too low, in a true metal by some tenths of an eV.", "The lowest plasmon is taken as the first energy at which ε₁ rises through zero with an ε₂ under 2, or under 5 if that zero is sharp. The strongest peak of energy loss can lie far higher. Over 8 eV ε₁ often grazes zero, so the plasmon can be many eV wide, and another zero could have counted. Its energy hasn't been tested against measurement."], "values": {"unscreened_plasma_energy_of_free_electrons_eV": 5.09, "least_unscreened_plasma_energy_over_polarisations_eV": 4.16, "polarisation_of_plasmon_and_onset": "across c", "lowest_plasmon_eV": 13.05, "interband_onset_eV": null, "reflectance_percent": {"450 nm": 43, "550 nm": 43, "633 nm": 47, "650 nm": 47}, "permittivity_at_633_nm": {"ε1": -1.0, "ε2": 11}, "dip_in_reflectance": {"wavelength_nm": 530, "reflectance_percent": 43}, "interband_ε2": {"0.5 eV": 98, "0.75 eV": 42, "1 eV": 21, "1.25 eV": 14, "1.5 eV": 9.1, "2 eV": 10, "3 eV": 14, "5 eV": 7.9}, "plasmonic_quality_−ε1/ε2_at_633_nm": 0.09, "colour_CIELAB": {"L*": 72, "a*": 2, "b*": 0, "C*": 2}, "sunlight_absorbed_by_an_opaque_piece_percent": 39, "daylight_through_a_10_nm_film_percent": 38, "width_of_hyperbolic_range_eV": 0.0, "absorption_of_a_small_sphere_in_water_um2_per_um3": {"400 to 700 nm": 20, "700 to 1350 nm": 7.4}, "mean_interband_ε2_from_800_to_2500_nm": 31}, "structure": {"cell": {"a": 4.171, "c": 7.995}, "sites": [["Sc", "2c", "1/3", "2/3", 0.25], ["Cu", "4f", "1/3", "2/3", 0.5851], ["Zn", "2a", 0, 0, 0]], "relaxed_in": "r²SCAN", "starting_structure": "a calculated one from the Open Quantum Materials Database"}, "ground_state": {"method": "r²SCAN", "program": "dft", "energy_above_hull_meV_per_atom": 6, "magnetic_order": "none"}, "notes_on_the_results": {"notes": ["The free electrons' plasma energy is 5.09 eV (5.5 across c and 4.2 along c). The plasmon is given for light polarised across c, where the crystal conducts best. That polarisation's ε₁ first rises through zero at 2.60 eV, but with an ε₂ of 9.6 that is too damped to count as a plasmon. The lowest zero that is sharp, or has little loss, is the plasmon at 13.05 eV.", "Up to 8 eV, the mean ε₂ of the transitions between bands has a local peak of 14 at 3.0 eV. For light polarised across c, the ε₂ of the transitions between bands is already over 1 at 0.3 eV, the lowest energy that is looked at, so no onset is given. A clear window, in which it stays under 1 just above the plasmon, is looked for only where the plasmon lies under 5 eV.", "At 633 nm, by axis, ε is −2.8 + 9.7i across c and 2.6 + 12i along c. Depending on the polarisation, it reflects 49% across c and 42% along c, a contrast of 7 points.", "The absorption of a small sphere of it in water has no strong, clear peak between 0.5 and 5 eV, but rises to 63 μm² per μm³ by 5 eV. The sphere's plasmon needs ε₁ near −3.5 and a small ε₂.", "From 1.76 eV to 2.59 eV, ε₁ is negative for one polarisation and positive for another, and that is the widest of several such stretches. But to count as hyperbolic it has to be larger in size than ε₂ in both, and no such range is 0.05 eV wide. Within that stretch it comes nearest at 2.01 eV, where ε is −2.4 + 9.8i across c and 3.0 + 12i along c."]}, "run_times": {"this_property": ["r²SCAN single point with independent-particle optics (8 atoms, 726 k-points, 110 bands, k·p interpolation between the k-points): 51 s on 4 vCPUs (AMD EPYC)."]}}